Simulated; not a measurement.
{"formula": "NaAgBiCl6", "space_group": "C2/c", "property": "orbital make-up of the electronic states", "method": {"name": "r²SCAN+rVV10, with Löwdin's projections of the states", "program": "our DFT code", "known_error": "In our tests on 61 crystals, our DFT code and VASP agreed within 0.05 eV on a centre and 1 point on a share nine times in ten, but another choice of orbitals often changes a share by 10 to 60% of itself, and typically moves a centre by 0.1 eV, or by 0.3 for an early metal's d and 0.7 for a metal's p."}, "notes": ["Our DFT code projects the states on free atoms' orbitals, made orthogonal by Löwdin's method, and our own script averages over energy, so counts and shares are approximate.", "A shell's centre is the mean energy of the middle 80% of its filled states, over all its element's atoms, and its marks are the means around their 10% and 90% points. Its count includes its share of the bonds, so a formally empty shell has one too.", "Energies are from the valence-band top, and states are counted down to −12 eV, or −17 for Bi 6s, Bi 6p and Cl 3p. A shell may have gaps between its marks, so its centre is a mean and needn't be a level. Weight in a distant band can pull a mark far out, and the centre too.", "The shares of the highest filled and the lowest empty state are means over any states that are degenerate with them. Those within 0.3 eV can differ, since a flatter band nearby can outweigh that state.", "The rest of the states lies in shells that aren't named, such as most elements' outer s, or in no orbital, as between the atoms. Most metals' empty p shells aren't projected on, so their neighbours' counts and shares take in part of that weight.", "These states are calculated without spin–orbit coupling, which would split Bi 6p.", "The remaining notes are on the crystal's structure and ground state.", "Without a U, the gap in r²SCAN+rVV10 of a compound with moments on an open d shell can be several times too narrow.", "r²SCAN+rVV10 can choose the wrong magnetic order, or give one to a crystal that really has none."], "caution": "The crystal's structure or ground state is in some doubt; see the notes after the results.", "values": {"filled_shells": {"Ag 4d": {"electrons_per_atom": 9.5, "centre_eV": -2.96, "lower_mark_eV": -4.2, "upper_mark_eV": -0.7}, "Bi 6s": {"electrons_per_atom": 2.0, "centre_eV": -8.9, "lower_mark_eV": -12.9, "upper_mark_eV": -1.4}, "Bi 6p": {"electrons_per_atom": 1.8, "centre_eV": null, "lower_mark_eV": null, "upper_mark_eV": -2.4}, "Cl 3p": {"electrons_per_atom": 5.5, "centre_eV": -1.91, "lower_mark_eV": -3.7, "upper_mark_eV": -0.5}}, "shares_within_0.3_eV_of_the_valence_band_top_percent": {"Cl 3p": 72, "Ag 4d": 22, "Bi 6s": 4, "the rest": 1}, "shares_within_0.3_eV_of_the_conduction_band_bottom_percent": {"Cl 3p": 60, "Ag 4d": 36, "Bi 6p": 1, "the rest": 3}, "shares_of_the_highest_filled_state_percent": {"Cl 3p": 75, "Ag 4d": 18, "Bi 6s": 6, "the rest": 1}, "shares_of_the_lowest_empty_state_percent": {"Cl 3p": 59, "Ag 4d": 37, "Bi 6p": 1, "the rest": 3}}, "structure": {"cell": {"a": 6.589, "b": 12.011, "c": 12.027, "beta": 92.27}, "sites": [["Na", "4a", 0, 0, 0], ["Ag", "4e", 0, 0.3294, 0.25], ["Bi", "4e", 0, 0.6574, 0.25], ["Cl", "8f", 0.1548, 0.4969, 0.1285], ["Cl", "8f", 0.1611, 0.1758, 0.118], ["Cl", "8f", 0.1938, 0.1738, 0.6294]], "relaxed_in": "r²SCAN+rVV10", "starting_structure": "a calculated one from the Alexandria database"}, "ground_state": {"method": "r²SCAN+rVV10", "program": "our DFT code", "energy_above_hull_meV_per_atom": 34, "magnetic_order": "antiferromagnetic", "kind_of_order_is_decided_in_this_method": false}, "notes_on_the_results": {"notes": ["Part of Bi 6p lies far down, among the s bands, which pull its lower mark down to −14.2 eV, and can pull its centre too, which comes out at −4.73 eV, so neither is given as a value.", "The remaining notes are on the crystal's structure and ground state.", "The crystal's relaxation began in space group P-31c with 18 atoms in the primitive cell, and didn't keep that symmetry.", "The magnetic order is undecided, since the lowest states are too close to rank with confidence.", "The gap depends on the order: in r²SCAN+rVV10 and on the same k-points, another state, with a net moment of 1.0 μB per formula unit, has a gap that is 0.09 eV narrower."]}, "run_times": {"this_property": ["Our DFT code, r²SCAN+rVV10 single point with density of states (18 atoms, 75 k-points, 500-point k-mesh for the density of states, spin-polarised): 5.8 min on 16 vCPUs (Intel Xeon)."]}}